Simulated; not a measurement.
{"formula": "AgPuBr6", "space_group": "C2/m", "property": "refractive index and optical absorption", "method": {"name": "r²SCAN+rVV10 by independent particles, moved to HSE06's gap, without excitons, local fields, phonons or spin–orbit coupling", "program": "dft", "known_error": "We have no test on magnets, and in our tests on 54 other crystals with direct gaps over 1.2 eV, it missed the refractive index measured below the gap by 3% on average."}, "notes": ["Spin–orbit coupling, which is left out, splits a partly filled f shell, and may change the gap and this spectrum markedly.", "The onsets share the error of HSE06's gap. We have no test on such magnets, and in our tests on four magnetic dioxides of actinides HSE06 missed the measured gap by 0.3 eV on average.", "The remaining notes are on the crystal's structure and ground state.", "A partly filled 5f shell has several states in r²SCAN, and a calculation can end in one that is up to 0.1 eV per atom above the lowest, with another gap and another ranking of the magnetic orders.", "r²SCAN puts the filled 5f levels of plutonium too high and the empty ones too low, so the real gap may be much wider than r²SCAN's, as it was by 1.5 to 2 eV in our tests of three dioxides.", "r²SCAN+rVV10 can choose the wrong magnetic order, or give one to a crystal that really has none."], "caution": "Some of these results are doubtful; see the notes after them.", "structure": {"cell": {"a": 6.837, "b": 11.505, "c": 6.872, "beta": 113.26}, "sites": [["Ag", "2a", 0, 0, 0], ["Pu", "2d", 0, 0.5, 0.5], ["Br", "4i", 0.2663, 0, 0.7362], ["Br", "8j", 0.2356, 0.1696, 0.2401]], "relaxed_in": "r²SCAN+rVV10", "starting_structure": "a calculated one from the Alexandria database"}, "values": {"refractive_index_at_long_wavelengths": 2.47, "electronic_permittivity": 6.1, "refractive_index_at_589_nm": 2.08, "refractive_index_at_589_nm_by_polarisation": {"at 55° from c": 0.87, "at 31° from a": 2.58, "along b": 2.79}, "birefringence_at_long_wavelengths": 0.237, "birefringence_at_589_nm": 1.927, "abbe_number": null, "onset_of_direct_absorption_at_1_per_μm_eV": 1.22, "onset_above_band_gap_eV": 0.32, "onset_of_direct_absorption_at_10_per_μm_eV": 1.63, "direct_absorption_at_589_nm_per_μm": 13, "efficiency_of_an_ideal_solar_cell_0.5_μm_thick_by_direct_absorption_percent": 22.1}, "ground_state": {"method": "r²SCAN+rVV10", "program": "dft", "energy_above_hull_meV_per_atom": 30, "magnetic_order": "antiferromagnetic"}, "notes_on_the_results": {"notes": ["Every transition is moved up by 0.70 eV, which makes the least direct gap 1.17 eV, as in HSE06. The band gap in HSE06 is 0.91 eV, and without phonons nothing is absorbed between the two.", "The transition across r²SCAN+rVV10's least direct gap is forbidden or nearly so: its Kane energy 2|p|²/m is under 0.01 eV. No transition at that point up to 3.0 eV higher has a mean Kane energy of 1 eV.", "Some polarisation reaches 1 per μm at 1.19 eV, and at 1.54 eV all of them do, a spread of 0.35 eV. The first polarisation lies along b and the last at 27° from c, 90° apart.", "Up to 8 eV, the mean ε₂, smoothed by 0.1 eV, has 5 peaks, of which the lowest in energy and the most prominent are 6.7 at 1.7 eV, 3.5 at 2.8 eV, 3.0 at 4.1 eV and 3.3 at 7.3 eV.", "Light of 589 nm lies above the direct gap, so the index there is the real part of a complex one, which we haven't tested and which can change fast with the wavelength. The mean index rises by 0.1529 from 656 to 486 nm, for an Abbe number of 7.1, which doesn't count, since the crystal absorbs at or near those wavelengths.", "The mean indices, the absorption, its onsets and the efficiency are from n and k averaged over the three principal polarisations, whose permittivities are the eigenvalues of the complex tensor. The electronic permittivity is the mean of those eigenvalues in the static limit, and so needn't be the mean index squared. At 589 nm the three polarisations have indices of 0.87, 2.58 and 2.79, and coefficients 4πk/λ of 15, 12 and 13 per μm. The onsets that are given for single polarisations are for linear ones, which needn't be these. Where the polarisations differ much, a real film or powder can be far from their mean, depending on its grains' size and orientation.", "Sunlight (AM1.5G) offers 52.1 mA/cm² above the band gap of 0.91 eV, of which a film 500 nm thick on a mirror, with no reflection at its front, absorbs 39.2 by direct transitions. With only the radiative loss of a perfect absorber with that gap, a film's efficiency would be 22.1%. That is as uncertain as the absorption near the edge.", "The shift exceeds the gap that it corrects, so the strength of the absorption near the edge is uncertain. Where that absorption is strong, the index is uncertain too, even at long wavelengths. In a magnet one shift for all transitions is crude, and those within an ion's own shell, which colour many such crystals, are missing. Local fields would lower the index and the absorption most for light polarised perpendicular to its layers. In our tests on four layered semiconductors, that index less the one within the layers was 0.2 to 0.6 too high, so a large birefringence may be half the real one, and a small one many times too small or of the wrong sign. With Pu, spin–orbit coupling could lower the edge by anything from almost nothing to about 1.2 eV, and no value from this spectrum is corrected for that. If p, d or f levels of Pu form a band edge, spin–orbit coupling mixes them, which can brighten a weak or forbidden transition, though not one that parity forbids, and can shrink the spread between polarisations. r²SCAN+rVV10 misplaces the f levels of Pu, so the transitions from or to them are unreliable.", "The remaining notes are on the crystal's structure and ground state.", "The ground state's moments on plutonium are the spins alone, without the orbital moments that spin–orbit coupling brings. The real moments on plutonium, and their order, may be quite different, or they may vanish.", "The ground state's band edges weren't searched for again with spin–orbit coupling, so its gap with that may be too wide.", "A run with spin–orbit coupling can settle in several states, so it was started both afresh and from the saved density of a run without the coupling. The start from the density gives the values with the coupling, since it ended 183 meV per Pu atom below the fresh start, which had a gap of 0.06 eV. These starts can't rule out a still lower state. Each run that read the density was on the DFT code, and its time includes a repeat of the run that saved it."]}, "run_times": {"this_property": ["HSE06 single point with band energies, 2 runs (32 atoms, 9 k-points, bands at 7 k-points, spin-polarised): 23 to 28 min each on 32 vCPUs (Intel Xeon).", "PBEsol+U single point, 2 runs (32 atoms, 6 k-points, spin-polarised): 71 s to 3.1 min each on 4 vCPUs (Intel Xeon).", "PBEsol+U search for the lowest filling of the orbitals (32 atoms, 6 k-points, spin-polarised, light settings): 9.9 min on 4 vCPUs (Intel Xeon).", "r²SCAN+rVV10 single point with independent-particle optics, 2 runs (32 atoms, 48 k-points, spin-polarised): 7.1 min (1 k-point for the optics, 90 empty bands) and 1.9 h (220 empty bands, k·p interpolation between the k-points) on 16 vCPUs (Intel Xeon).", "Together these used 61 vCPU-hours."]}}